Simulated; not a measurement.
{"formula": "Au2Be", "space_group": "I4/mmm", "property": "orbital make-up of the electronic states", "method": {"name": "r²SCAN, with Löwdin's projections of the states", "program": "our DFT code", "known_error": "In our tests on 61 crystals, our DFT code and VASP agreed within 0.05 eV on a centre and 1 point on a share nine times in ten, but another choice of orbitals often changes a share by 10 to 60% of itself, and typically moves a centre by 0.1 eV, or by 0.3 for an early metal's d and 0.7 for a metal's p."}, "notes": ["Our DFT code projects the states on free atoms' orbitals, made orthogonal by Löwdin's method, and our own script averages over energy, so counts and shares are approximate.", "A shell's centre is the mean energy of the middle 80% of its filled states, over all its element's atoms, and its marks are the means around their 10% and 90% points. Its count includes its share of the bonds, so a formally empty shell has one too.", "Energies are from the Fermi level, and states are counted down to −12 eV. A shell may have gaps between its marks, so its centre is a mean and needn't be a level. Weight in a distant band can pull a mark far out, and the centre too.", "Densities of states are of both spins, and are converged to about 5%, except beside narrow peaks and in dips. Those at the Fermi level are averaged over about 0.1 eV, so beside a steep edge they take in its tail.", "These states are calculated without spin–orbit coupling, which would split Au 5d."], "caution": "Some of these results are doubtful; see the notes after them.", "values": {"filled_shells": {"Au 5d": {"electrons_per_atom": 9.6, "centre_eV": -5.19, "lower_mark_eV": -7.1, "upper_mark_eV": -3.2}}, "states_at_the_fermi_level_per_eV_per_atom": 0.23, "mean_states_per_eV_per_atom_in_ranges_from_the_fermi_level": {"−1.5 to 0 eV": 0.26, "−0.3 to 0 eV": 0.23, "0 to 0.3 eV": 0.25, "0 to 1.5 eV": 0.23}, "shares_at_the_fermi_level_percent": {"Au 5d": 25, "the rest": 75}, "states_at_the_fermi_level_per_eV_per_atom_of_its_element": {"Au 5d": 0.09}}, "structure": {"cell": {"a": 2.899, "c": 10.239}, "sites": [["Au", "4e", 0, 0, 0.3582], ["Be", "2a", 0, 0, 0]], "relaxed_in": "r²SCAN", "starting_structure": "a calculated one from the Materials Project"}, "ground_state": {"method": "r²SCAN", "program": "our DFT code", "energy_above_hull_meV_per_atom": 0, "magnetic_order": "none"}, "notes_on_the_results": {"notes": ["Within 1.5 eV of the Fermi level the density of states, per eV and atom and averaged over about 0.1 eV, is highest (0.29) at −1.20 eV. Within 1.5 eV of the Fermi level it is lowest (0.20) at the upper end of that range.", "The rest of the states lies in shells that aren't named, such as most elements' outer s, or in no orbital, as between the atoms. At the Fermi level it is so large that the named shells are a poor description. Most metals' empty p shells aren't projected on, so their neighbours' counts and shares take in part of that weight.", "The remaining notes are on the crystal's structure and ground state.", "Learned potentials relaxed some other structures of this formula and put them higher, and DFT didn't calculate them, so one may still be lower."]}, "run_times": {"this_property": ["Our DFT code, r²SCAN single point with density of states (3 atoms, 13×13×13 k-mesh, 23×23×23 k-mesh for the density of states): 9 s on 4 vCPUs (AMD EPYC)."]}}